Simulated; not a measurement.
{"formula": "Ti6NbGa5", "space_group": "Immm", "property": "magnetic ground state among collinear orders", "method": {"name": "r²SCAN", "program": "dft", "known_error": "On metals with no moment on V to Ni or in an f shell in our tests, it told rightly whether a magnet has a net moment or is an antiferromagnet in 4 of 7, gave moments to 7 of 18 that have no magnetic order, and made weak magnets' moments several times too large. Its competing phases and elements may have used any of our builds. Put on one zero, their energies agreed within 0.13 meV per atom in nine of ten, but about one magnetic run in fifty ended in another state."}, "notes": ["The moments are spins alone, and a site's is that within a sphere whose radius is about 0.4 of its atom's shortest bond.", "A label such as Ti1 counts that element's sites, in the structure's order.", "The polarisation is averaged over about 0.1 eV."], "caution": "Some of these results are doubtful; see the notes after them.", "values": {"magnetic_order": "ferromagnetic", "kind_of_order_is_decided_in_this_method": false, "net_moment_μB_per_formula_unit": 1.54, "magnetisation_T": 0.094, "site_moments_μB": {"Ti1": 0.07, "Ti2": 0.29, "Nb": -0.09}, "spin_polarisation_at_fermi_level_percent": 33, "list_of_orders": [{"order": "parallel spins", "energy_meV_per_magnetic_atom": 0}, {"order": "spins opposed in none of the Ti2–Ti2 pairs at 3.01 Å and all at 4.72 Å", "energy_meV_per_magnetic_atom": 1.1}, {"order": "spins opposed in all of the Ti2–Ti2 pairs at 3.01 Å and none at 4.72 Å", "energy_meV_per_magnetic_atom": 6.5}, {"order": "no moments", "energy_meV_per_magnetic_atom": 7.7}]}, "structure": {"cell": {"a": 4.538, "b": 6.088, "c": 13.779}, "sites": [["Ti", "4g", 0, 0.2634, 0], ["Ti", "8l", 0, 0.2469, 0.3286], ["Nb", "2b", 0, 0.5, 0.5], ["Ga", "2c", 0.5, 0.5, 0], ["Ga", "4i", 0, 0, 0.1521], ["Ga", "4j", 0.5, 0, 0.3331]], "relaxed_in": "r²SCAN", "starting_structure": "a calculated one from the Alexandria database"}, "ground_state": {"method": "r²SCAN", "program": "dft", "energy_above_hull_meV_per_atom": 61}, "notes_on_the_results": {"notes": ["By their coarse meshes of k-points, the list's energies can be several meV off.", "In a separate calculation of its elastic constants at 0 K, a strain lowered the structure's energy, so it came out mechanically unstable. These values are for it undistorted.", "The magnetic order is undecided, since the lowest states are too close to rank with confidence. One of them has opposed spins and no net moment, and the values are for another. DFT often gives a metal weak moments that the real one lacks, so this one's may not be real.", "No state is clearly lower than this one, of those found from 18 collinear starts. The list's distances and energies, per magnetic atom, are from rougher runs with fewer k-points, on the structure relaxed from parallel spins. With the two compared states relaxed and with the full k-points, the best other state lies 0.3 meV per magnetic atom lower. That is so slight that parallel spins are shown by convention. The atoms that count as magnetic here are 2/3 of the Ti."]}}